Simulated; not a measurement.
{"formula": "AlPS4", "space_group": "P-42c", "property": "point defect", "of": {"defect": "O on S's site"}, "method": {"name": "r²SCAN+rVV10 supercell at one k-point, searched from several starting structures in PBEsol, corrected for its size, and set against HSE06's band edges", "program": "VASP 6.6.1, with our DFT code for the band edges and the permittivity, and pydefect 0.10.1 for the correction", "known_error": "This sort of defect wasn't checked systematically, but donors' levels deeper than 0.1 eV were 0.4 eV from measured ones on average, and anion vacancies' 0.6 eV; formation energies were 0.5 eV off for Schottky and Frenkel pairs, nearly all in halides, and a like calculation of neutral oxygen vacancies was 0.8 eV off."}, "notes": ["Charges from +2 to −2 were calculated, in a supercell of 48 atoms whose images lie 11.4 Å apart. There, at one mean-value k-point, away from Γ, VASP relaxed 15 defect structures with PBEsol, and then, with r²SCAN+rVV10, the best at each charge that the defect held. A relaxation stops, often at its first step in the second functional, once it is predicted to gain under 4 meV more in the first or 8 meV in the second, and that gain is counted. One that runs out of steps may have up to 50 meV left. The size correction (after Kumagai and Oba) uses a static permittivity of 4.8 to 5.8 by axis.", "An electron that might trap itself beside it wasn't sought. Only the nearest neighbours are listed, so longer bonds may be left out.", "The remaining notes are on the crystal's structure and ground state.", "The gap in r²SCAN+rVV10 is typically 20 to 30% too narrow, by our tests."], "caution": "Some of these results are doubtful; see the notes after them.", "structure": {"cell": {"a": 5.678, "c": 8.967}, "sites": [["Al", "2a", 0, 0, 0.25], ["P", "2b", 0.5, 0, 0.25], ["S", "8n", 0.2042, 0.2764, 0.6235]], "relaxed_in": "r²SCAN+rVV10", "starting_structure": "a calculated one from the Materials Project"}, "values": {"stable_charges": null, "transition_levels": null, "formation_energy_with_fermi_level_at_valence_band_top_eV": null, "formation_energy_with_fermi_level_in_mid_gap_eV": null}, "ground_state": {"method": "r²SCAN+rVV10", "program": "our DFT code", "energy_above_hull_meV_per_atom": 0, "magnetic_order": "none"}, "notes_on_the_results": {"notes": ["The band edges are HSE06's, by our DFT code, 3.7 eV apart. Aligned by the mean electrostatic potential, HSE06's valence-band top lies 0.45 eV below r²SCAN+rVV10's, and its conduction-band bottom 0.34 eV above r²SCAN+rVV10's, whose gap is 2.94 eV with the supercell's settings. Unless it is said below, a deep level stays put while those edges move, so its depth changes by that edge's shift.", "The defect's levels aren't settled, since at a charge of −2 the whole cell rearranged. Started from the same rearrangement, the perfect supercell gains nothing that matters in PBEsol, so the rearrangement is the defect's own, and reaches too far for this cell.", "The study goes on without counting those runs of the defect, so none of the numbers below is settled. As the Fermi level rises through the gap, the defect's charge goes from 0 to −2. (0/−2) lies 3.10 eV above the valence-band top and 0.62 eV below the conduction-band bottom. It takes more than one electron at once (negative U), and there the charge −1 lies 0.70 eV higher.", "At a charge of 0, it has 1 P at 1.58 Å and 1 Al at 1.82 Å, where S had 1 P at 2.06 Å and 1 Al at 2.26 Å, and lies 0.6 Å off the site. At a charge of −2, it has 2 Al at 1.70 to 1.74 Å, where S had 1 P at 2.06 Å and 1 Al at 2.26 Å (of which 1 P is now 2.95 Å away), and lies 1.4 Å off the site, and one Al atom has moved 0.9 Å towards the defect's site.", "Formation energy, not settled: 0.82 eV with the Fermi level in mid-gap (0.82 eV at the valence-band top and −0.42 eV at the conduction-band bottom), under the conditions of growth that favour the defect most, with chemical potentials, counted from the elements at 0 K, of −3.40 eV for O and −0.01 eV for S, in equilibrium with solid Al₂P₄S₁₃ (structure by analogy) and solid Al₂O₃ from the Materials Project. Where the energy is below zero, the defect would form until it had moved the Fermi level.", "At a charge of −2 at least one starting structure didn't settle, or rearranged the whole cell, and is left out.", "These further numbers aren't settled. Another state at a charge of −2 isn't counted, since the whole cell rearranged. If it is counted, then by r²SCAN+rVV10's own states, at 0, −1 and −2, (0/−2) lies 0.68 eV below the conduction-band bottom."]}, "run_times": {"this_property": ["Our DFT code, r²SCAN single point, 2 runs (12 atoms): 7 s (36 k-points) and 13 s (150 k-points) on 4 vCPUs (AMD EPYC).", "Our DFT code, r²SCAN single point with band energies, 4 runs (12 atoms): from 8 s (64 k-points, bands at 4 k-points) to 15 s (36 k-points, bands at 44 k-points) on 4 vCPUs (AMD EPYC), summing to 43 s.", "Our DFT code, HSE06 single point with band energies (12 atoms, 32 k-points, bands at 2 k-points): 41 s on 16 vCPUs (AMD EPYC).", "Our DFT code, r²SCAN DFPT Γ-point phonons, permittivity and Born charges with their ground state (12 atoms, 36 k-points, further k-points of its own for the field's response): 16 s on 16 vCPUs (AMD EPYC).", "pydefect, finite-size charge corrections, 22 runs: 2 to 4 s each on 4 vCPUs, summing to 66 s.", "Its runs, timed or not, include those on the perfect crystal, and any on an element, but not those behind its hull of competing phases."]}}